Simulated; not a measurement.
{"property": "XPS core-level shifts at a defect", "host": "bixbyite In₂O₃", "formula": "In2O3", "space_group": "Ia-3", "defect": "Ge on a site of In next to Si on a site of In", "symbol": "Ge_In–Si_In(+2)", "charge": 2, "series": ["Core-level shifts of Si in bixbyite In₂O₃", "Core-level shifts of Ge in bixbyite In₂O₃", "Core-level shifts of the host's atoms around a guest on a site of In next to Si on a site of In in bixbyite In₂O₃"], "method": "Every value is calculated by DFT, and not measured, in the plane-wave PAW program VASP 6.6.1. The cell has 160 sites, on a lattice from r²SCAN in our DFT code, with one mean-value k-point, a cutoff of 410 eV, a finer grid for the density than usual and the PAW files Ge_d_GW, In_d, O and Si_GW. The start is the lowest state of this charge in an earlier search of many sites, shapes and spins, in r²SCAN and HSE06. Its relaxation is in the meta-GGA r²SCAN, as a closed shell. That state's bonds, charges and core levels are used to choose at most three atoms, within 5.5 Å of the defect. On that structure, r²SCAN, the screened hybrid HSE06 and the GGA PBEsol give each one's binding energy as the difference of two total energies (ΔSCF), without and with a whole core hole. Its electron leaves the cell, the valence electrons relax, and the atoms and the other core electrons are held. The hole has no spin, and there is no spin–orbit coupling. Such an energy holds a constant of the PAW file, so only its shift is given, from a reference in the same supercell. Our own code aligns each cell with the perfect one by its far atoms' core levels, and takes out the potential of a charged defect's images, as Kumagai and Oba's point charges (Phys. Rev. B 89, 195205) in the crystal's calculated static permittivity. Bader charges are from critic2, with the smooth valence density summed in the whole density's basins, so they can differ from all-electron ones. The warm-ups start from neutral atoms' density, which in a charged cell draws a harmless warning from VASP's mixer (BRMIX).", "definitions": "A positive shift is to a higher binding energy. It's that between two peaks of one sample, with one Fermi level, in the limit of few defects. A defect that moves the Fermi level also moves all the peaks together, which isn't counted. A charged defect's own potential is counted, with no screening by free carriers or by a nearby defect of the other sign. The initial-state part is from the Kohn–Sham core level in the ground state, and the screening part is the rest, which is negative where the electrons screen the hole better than at the reference. The final state is the one that an SCF with a closed shell reached, and there are no satellites, widths or intensities. Few atoms lie beside a dilute defect, so a shift doesn't show that its peak could be seen. A small v is a vacancy.", "lab_check": "This method missed its lab check, whose mark was a mean miss of 25%. On 36 shifts of a host's atom with one or two known bonds changed, r²SCAN's mean miss was 0.63 eV, or 56% of the measured shifts' mean size (59% in HSE06 and 52% in PBEsol). Of the 34 that were measured at 0.3 eV or more, it gave 33 the right sign and 1 almost no shift, but it gave the smaller shift of Si–H in silicon the wrong sign. All are lines of O, C, Si, Ge or As, so no metal's line was checked, and none was measured at a lone defect in a bulk crystal. They are of the same bond at a surface, at an interface or in a film, where its strain, screening and charge differ. Our shift was too large in 13 of the 14 where our defect was charged (mostly O–H), and too small in 15 of the 22 where it was neutral. On 6 shifts between two forms of a guest, mostly in heavily doped or implanted samples, r²SCAN's mean miss was 2.55 eV (89%), with every sign right. Most of that miss is from two shifts in SiO₂ between forms of opposite charge, which it made about 2.5 times too large.", "known_error": "In our tests in r²SCAN, a cell about twice as large moved 35 shifts at 16 charged defects by a mean 0.02 eV (1.5% of their mean size) and at most 0.08, and 12 shifts at 6 neutral ones by a mean 0.04 eV (6%) and at most 0.15, at a deep defect in silicon. A cutoff of 600 eV with harder PAW files for the light elements moved 20 shifts by a mean 0.01 eV (0.7%). Like atoms' core levels in the perfect cells differ by up to 0.04 eV, and mostly by under 0.01, so a shift of under 0.1 eV means little. Searching 61 defects again, with three times the random moves, found a lower state at 7 of their 183 stable charges (4%).", "notes": ["In our tests on a few gas molecules, the frozen core of this PAW file for Si made Si 2p shifts about 10% larger than all-electron ΔSCF's in PySCF with bonds to F or Cl, and about 20% with bonds to O."], "lines": [{"line": "Si 2p", "atom": "Si1", "which": "the defect's own Si", "neighbours_in_r²SCAN": "4 O at 1.66 to 1.70 Å", "Bader_charge_in_r²SCAN_e": 3.19, "against": "the line of Si_In(+1) in the same crystal", "shift_eV": {"r²SCAN": -0.25, "HSE06": -0.27, "PBEsol": -0.26}, "agreement_between_methods": "The three methods agree on the sign. They span 0.02 eV, or 8% of their mean size.", "parts_in_r²SCAN_eV": {"initial_state": -0.56, "screening": 0.31}, "alignment_and_images_included_in_r²SCAN_eV": 0.19, "reference_sites_in_r²SCAN": [{"neighbours": "6 O at 1.86 Å", "Bader_charge_e": 3.2}]}, {"line": "Ge 2p", "atom": "Ge2", "which": "the defect's own Ge", "neighbours_in_r²SCAN": "5 O at 1.82 to 2.10 Å", "Bader_charge_in_r²SCAN_e": 2.43, "against": "the line of Ge_In(+1) in the same crystal", "shift_eV": {"r²SCAN": 0.3, "HSE06": 0.3, "PBEsol": 0.3}, "agreement_between_methods": "The three methods agree on the sign. They span 0.00 eV, or 0% of their mean size.", "parts_in_r²SCAN_eV": {"initial_state": 0.28, "screening": 0.02}, "alignment_and_images_included_in_r²SCAN_eV": 0.2, "reference_sites_in_r²SCAN": [{"neighbours": "6 O at 1.95 Å", "Bader_charge_e": 2.45}]}, {"line": "O 1s", "atom": "O5", "which": "the O whose bonds the defect changes most, or one of several such, which is on or near a site of its own, 1.7 Å from the nearest part of the defect", "neighbours_in_r²SCAN": "1 Si at 1.69 Å and 2 In at 2.32 to 2.47 Å", "Bader_charge_in_r²SCAN_e": -1.5, "against": "the line of O in the perfect crystal", "shift_eV": {"r²SCAN": 1.14, "HSE06": 1.13, "PBEsol": 1.02}, "agreement_between_methods": "The three methods agree on the sign. They span 0.12 eV, or 11% of their mean size.", "parts_in_r²SCAN_eV": {"initial_state": 0.8, "screening": 0.34}, "alignment_and_images_included_in_r²SCAN_eV": 0.4, "reference_sites_in_r²SCAN": [{"neighbours": "4 In at 2.13 to 2.23 Å", "Bader_charge_e": -1.29}]}], "structure_in_r²SCAN": {"shape": "One Si lies 0.34 Å from a 6-fold site of In, with 4 O at 1.66 to 1.70 Å. One Ge lies on a 6-fold site of In, with 5 O at 1.82 to 2.10 Å. Those two atoms are 3.58 Å apart. The site of In that holds Si is of kind 2 of 2, which has 6 O at 2.13 to 2.23 Å in the perfect crystal. The site of In that holds Ge is of kind 2 of 2, which has 6 O at 2.13 to 2.23 Å in the perfect crystal.", "largest_force_eV_per_Å": 0.04, "triplet_above_the_closed_shell_at_this_structure_and_k_point_eV": 2.19, "nearest_and_most_shifted_atoms": {"columns": "atom, x, y and z (Å from the defect's middle), Bader charge (e), and initial-state shift (eV; Ge 2p, In 3d, O 1s and Si 2p) from its own site in the perfect crystal, or for one of the defect's own atoms from its reference", "rows": ["Si1 -0.044 -1.180 -1.349 +3.19 -0.56", "Ge2 0.044 1.180 1.349 +2.43 +0.28", "O3 -1.180 -0.358 -0.451 -1.49 +0.62", "O4 -1.050 -2.099 -2.339 -1.49 +0.89", "O5 0.781 -0.132 -2.388 -1.50 +0.80", "O6 0.792 -2.133 -0.224 -1.50 +0.82", "O7 1.325 0.615 0.190 -1.28 +0.62", "O8 0.950 2.518 2.195 -1.30 +1.01", "O9 -1.390 0.427 2.302 -1.28 +1.14", "O10 -1.025 2.354 0.339 -1.29 +1.00", "O11 1.109 -0.113 2.621 -1.27 +0.78", "O12 1.649 -2.788 -2.738 -1.27 -0.15", "In13 2.520 1.375 3.433 +1.94 +0.54", "In14 2.394 -1.074 1.140 +1.94 +1.03", "In15 -0.346 -1.166 3.744 +1.94 +0.69", "In16 -0.002 -3.392 -3.903 +1.95 +0.30", "In17 -0.089 1.675 -3.835 +1.93 +0.90", "In18 -0.077 -4.026 1.159 +1.92 +0.93", "O19 -1.080 -2.463 2.144 -1.27 +0.88"]}, "references": {"Ge_In(+1)": "One Ge lies on a 6-fold site of In, with 6 O at 1.95 Å. The site of In that holds Ge is of kind 1 of 2, which has 6 O at 2.18 Å in the perfect crystal.", "Si_In(+1)": "One Si lies on a 6-fold site of In, with 6 O at 1.86 Å. The site of In that holds Si is of kind 1 of 2, which has 6 O at 2.18 Å in the perfect crystal."}, "primitive_cell_Å": ["5.0785 5.0785 5.0785", "5.0785 -5.0785 -5.0785", "-5.0785 5.0785 -5.0785"], "supercell_matrix": [[-1, 1, 0], [-1, -1, -2], [-1, -2, -1]], "nearest_image_Å": 14.4}, "run_times": ["r²SCAN relaxation in VASP, with core levels and a triplet's single point, 3 runs (160 atoms): 812 to 1,138 s each on 16 vCPUs (AMD EPYC).", "r²SCAN relaxation of the perfect cell in VASP, with core levels (160 atoms): 517 s on 16 vCPUs (AMD EPYC).", "r²SCAN single point in VASP, and its Bader charges in critic2, 4 runs (160 atoms): 509 to 1,088 s each on 16 vCPUs (AMD EPYC, Intel Xeon).", "r²SCAN single points without a core hole and with each, in VASP, from a semilocal warm-up, 4 runs (160 atoms): 830 to 1,995 s each on 16 vCPUs (AMD EPYC, Intel Xeon).", "HSE06 single point without a core hole, in VASP, from a semilocal warm-up, 4 runs (160 atoms): 2,047 to 3,307 s each on 16 vCPUs (AMD EPYC).", "HSE06 single point with a core hole, in VASP, from a semilocal warm-up, 6 runs (160 atoms): 1,544 to 2,820 s each on 16 vCPUs (AMD EPYC, Intel Xeon).", "PBEsol single points without a core hole and with each, in VASP, from a semilocal warm-up, 4 runs (160 atoms): 337 to 986 s each on 16 vCPUs (AMD EPYC).", "PBEsol single point without a core hole, in VASP, from a semilocal warm-up (160 atoms): 293 s on 16 vCPUs (Intel Xeon)."]}